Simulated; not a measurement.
{"formula": "AgGaSiS4", "space_group": "I-4", "property": "spin–orbit splittings at the band edges", "method": {"name": "r²SCAN with spin–orbit coupling", "program": "dft", "known_error": "In our tests on 11 semiconductors with no atom heavier than tellurium, r²SCAN's split-off energies were typically 5% under the measured ones (in Carrier and Wei, arXiv:cond-mat/0403409), while its gaps are usually too narrow, and its spin splittings have had only one test against measurement (Sakano et al., arXiv:1205.3005)."}, "notes": ["The bands, and so the gap, were made self-consistent with spin–orbit coupling, with no atom moved.", "Coordinates of k are in the reciprocal axes of the conventional cell.", "The remaining notes are on the crystal's structure and ground state.", "r²SCAN puts Cu's and Ag's filled d levels too high, so such a compound's gap is typically 0.6 to 1.1 eV too narrow, and can close."], "structure": {"cell": {"a": 5.735, "c": 9.425}, "sites": [["Ag", "2a", 0, 0, 0], ["Ga", "2b", 0, 0, 0.5], ["Si", "2c", 0, 0.5, 0.25], ["S", "8g", 0.2093, 0.253, 0.3617]], "relaxed_in": "r²SCAN", "starting_structure": "a calculated one from the Alexandria database"}, "values": {"r²SCAN_gap_without_the_coupling_eV": 2.83, "r²SCAN_gap_with_the_coupling_eV": 2.81, "valence_top_at": "near k = (0.13, 0.29, 1)", "conduction_bottom_at": "Γ", "valence_spin_splitting_meV": 33, "conduction_spin_splitting_meV": 0, "conduction_spin_splitting_coefficient_α_eV_Å": "under 0.05"}, "ground_state": {"method": "r²SCAN", "program": "dft", "energy_above_hull_meV_per_atom": 0, "magnetic_order": "none"}, "notes_on_the_results": {"notes": ["Without the coupling, neither edge is a threefold level that lies clear of the other bands, so no split-off energy is given.", "Spins at the valence edge: the band's two branches lie 33 meV apart. The edge is a valley away from the k-points at which time reversal makes them meet, so it has no linear coefficient.", "Spins at the conduction edge: the band's two branches lie within 1 meV of each other. Near Γ they have no splitting that is linear in k, or one with a coefficient under 0.05 eV Å. The fit gives about 0.021, which is too small to be resolved here."]}, "run_times": {"this_property": ["r²SCAN+SOC single point with band energies (7 atoms, 4×4×4 k-mesh, with a search for the band edges over many further k-points): 13 s on 16 vCPUs (AMD EPYC)."]}}